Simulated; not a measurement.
{"formula": "Cs2PaO4", "space_group": "I4/mmm", "property": "magnetic ordering temperature, exchange couplings and magnons", "method": {"name": "r²SCAN linear response, with a classical Monte Carlo", "program": "The DFT code and UppASD 6.0.2", "known_error": "Our tests had too few crystals with such spins to give its error, but a weak ferromagnet's temperature can be over ten times too high."}, "notes": ["These values belong to the calculated collinear order, which may well not be the real one, and another order would have others.", "The spins are turned slightly, with all the electrons free to relax, and the energy is mapped on E = −Σ J e·e over pairs of unit vectors, so a positive J favours parallel spins.", "The response is on a k-mesh of 288 points, with 152 empty bands and a smearing of 0.1 eV.", "The Curie–Weiss temperature is much rougher than an ordering temperature, and can have the wrong sign where couplings compete.", "A coupling's neighbours are the number of such pairs that an atom of its first site has, on average.", "An element's sites are numbered as they come in the structure.", "The values leave out spin–orbit coupling.", "The remaining notes are on the crystal's structure and ground state.", "Few compounds of Pa have been made, so a missing competing phase is likelier than usual.", "Without a U, r²SCAN can turn an insulating oxide or halide with moments into a metal.", "r²SCAN can give a metal moments that are too large, or that the real one lacks, and can choose the wrong order."], "caution": "Some of these results are doubtful; see the notes after them.", "values": {"neel_temperature_K": null, "mean_field_temperature_K": 287, "curie_weiss_temperature_K": 269, "model_keeps_the_order": true, "magnon_bandwidth_meV": 863, "mean_spins_with_what_they_induce_μB": {"O1": 0.13, "O2": 0.35}, "chief_couplings": [{"pair": "O1–O2", "distance_Å": 3.01, "neighbours": 4, "spins": "parallel", "J_meV": 8.0}, {"pair": "O1–O2", "distance_Å": 5.4, "neighbours": 8, "spins": "parallel", "J_meV": -0.49}, {"pair": "O1–O1", "distance_Å": 3.17, "neighbours": 4, "spins": "parallel", "J_meV": 0.9}, {"pair": "O1–O1", "distance_Å": 4.48, "neighbours": 2, "spins": "parallel", "J_meV": 1.6}, {"pair": "O1–O1", "distance_Å": 4.48, "neighbours": 2, "spins": "parallel", "J_meV": 0.0}, {"pair": "O2–O2", "distance_Å": 4.01, "neighbours": 1, "spins": "parallel", "J_meV": 64.9}, {"pair": "O2–O2", "distance_Å": 4.48, "neighbours": 4, "spins": "parallel", "J_meV": -0.6}, {"pair": "O2–O2", "distance_Å": 8.09, "neighbours": 8, "spins": "opposed", "J_meV": -0.1}]}, "structure": {"cell": {"a": 4.481, "c": 14.897}, "sites": [["Cs", "4e", 0, 0, 0.3446], ["Pa", "2a", 0, 0, 0], ["O", "4c", 0, 0.5, 0], ["O", "4e", 0, 0, 0.1345]], "relaxed_in": "r²SCAN", "starting_structure": "a calculated one from the Alexandria database"}, "ground_state": {"method": "r²SCAN", "program": "dft", "energy_above_hull_meV_per_atom": 24, "magnetic_order": "antiferromagnetic", "kind_of_order_is_decided_in_this_method": false}, "notes_on_the_results": {"notes": ["No d or f shell in it has a moment of over 0.25 μB, so the model takes the atoms with the largest moments for its spins. Such moments needn't act as rigid spins, so its temperatures may be far off.", "An oxide or a halide without a gap is often a false metal, whose couplings can be far from the real crystal's.", "In this calculation it is a metal. The moment on Pa (0.10 μB) counts as induced, and not as a spin.", "All of one atom's couplings add up to: O1 +36.6, O2 +86.1 meV. In such a sum each counts as positive where it favours this order. The model fades them out between 7 and 14 Å, and each sum is of the faded ones, though the chief couplings are given whole. In the model, parallel spins lie 0.46 meV per spin above this order, with the structure held.", "In the model this order is stable against every small turn, so no spiral, canting or other order lies lower.", "In a classical Monte Carlo (UppASD) it orders at 22 K, against 287 K in mean field. Many other orders have almost the same energy, and the order in which the simulated sample began may only be frozen in, so the Monte Carlo's figure is an upper bound.", "The magnons are from linear spin-wave theory without anisotropy, and long waves travel at 5.8 km/s in the fastest direction and 4.3 in the slowest. But the long waves depend too much on distant couplings for that to be given as a value. The higher magnons would be broadened by the electrons' spin flips. The model holds these small moments at a fixed size, so its magnons may be far off.", "The remaining notes are on the crystal's structure and ground state.", "The magnetic order is undecided, since the lowest states are too close to rank with confidence.", "Spin–orbit coupling takes the ground state's density of states at the Fermi level from 0.24 to 0.51 per eV per atom. So large a change may come from a sharp peak, and is then unreliable.", "The moments vanish in a run with spin–orbit coupling, so the magnetic order that is given may exist only without it."]}, "run_times": {"this_property": ["r²SCAN single point (14 atoms, 50 k-points, spin-polarised, light settings): 19 s on 4 vCPUs (Intel Xeon).", "r²SCAN single point with exchange couplings (14 atoms, 288 k-points, spin-polarised): 30 min on 16 vCPUs (Intel Xeon).", "UppASD, classical Heisenberg Monte Carlo temperature scan with the model's ground state and spin waves (8 spins and 1,232 couplings per cell, supercells of some thousands of spins): 58 s on 16 vCPUs (AMD EPYC).", "Together these used 8.4 vCPU-hours."]}}